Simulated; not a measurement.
{"formula": "InSe", "space_group": "Pnnm", "property": "orbital make-up of the electronic states", "method": {"name": "r²SCAN+rVV10, with Löwdin's projections of the states", "program": "our DFT code", "known_error": "In our tests on 61 crystals, our DFT code and VASP agreed within 0.05 eV on a centre and 1 point on a share nine times in ten, but another choice of orbitals often changes a share by 10 to 60% of itself, and typically moves a centre by 0.1 eV, or by 0.3 for an early metal's d and 0.7 for a metal's p."}, "notes": ["Our DFT code projects the states on free atoms' orbitals, made orthogonal by Löwdin's method, and our own script averages over energy, so counts and shares are approximate.", "A shell's centre is the mean energy of the middle 80% of its filled states, over all its element's atoms, and its marks are the means around their 10% and 90% points. Its count includes its share of the bonds, so a formally empty shell has one too.", "Energies are from the valence-band top, and states are counted down to −17 eV. A shell may have gaps between its marks, so its centre is a mean and needn't be a level. Weight in a distant band can pull a mark far out, and the centre too.", "The shares of the highest filled and the lowest empty state are means over any states that are degenerate with them. Those within 0.3 eV can differ, since a flatter band nearby can outweigh that state.", "The rest of the states lies in shells that aren't named, such as most elements' outer s, or in no orbital, as between the atoms.", "These states are calculated without spin–orbit coupling, which would split In 5p and Se 4p."], "caution": "The crystal's structure or ground state is in some doubt; see the notes after the results.", "values": {"filled_shells": {"In 5s": {"electrons_per_atom": 1.1, "centre_eV": -5.22, "lower_mark_eV": -9.2, "upper_mark_eV": -1.8}, "In 5p": {"electrons_per_atom": 1.6, "centre_eV": null, "lower_mark_eV": null, "upper_mark_eV": -1.1}, "Se 4p": {"electrons_per_atom": 4.5, "centre_eV": -2.61, "lower_mark_eV": -5.5, "upper_mark_eV": -0.9}}, "shares_within_0.3_eV_of_the_valence_band_top_percent": {"Se 4p": 70, "In 5p": 15, "In 5s": 12, "the rest": 3}, "shares_within_0.3_eV_of_the_conduction_band_bottom_percent": {"In 5s": 46, "Se 4p": 33, "In 5p": 11, "the rest": 9}, "shares_of_the_highest_filled_state_percent": {"Se 4p": 71, "In 5p": 14, "In 5s": 12, "the rest": 2}, "shares_of_the_lowest_empty_state_percent": {"In 5s": 49, "Se 4p": 31, "In 5p": 10, "the rest": 10}}, "structure": {"cell": {"a": 4.604, "b": 11.074, "c": 4.125}, "sites": [["In", "4g", 0.114, 0.1176, 0], ["Se", "4g", 0.016, 0.6497, 0]], "relaxed_in": "r²SCAN+rVV10", "starting_structure": "a calculated one from the Alexandria database"}, "ground_state": {"method": "r²SCAN+rVV10", "program": "our DFT code", "energy_above_hull_meV_per_atom": 16, "magnetic_order": "none"}, "notes_on_the_results": {"notes": ["Part of In 5p lies far down, among the s bands, which pull its lower mark down to −12.9 eV, and can pull its centre too, which comes out at −4.26 eV, so neither is given as a value.", "The remaining notes are on the crystal's structure and ground state.", "The crystal lies 16 meV per atom above another structure of this formula, one from the Materials Project in space group R3m.", "At its size, the gap in r²SCAN+rVV10 is typically 20 to 40% too narrow, by our tests, and can be under half the real one."]}, "run_times": {"this_property": ["Our DFT code, r²SCAN+rVV10 single point with density of states (8 atoms, 108 k-points, 840-point k-mesh for the density of states): 14 s on 16 vCPUs (AMD EPYC)."]}}